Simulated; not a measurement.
{"step": "dmap* + NH3* → Hdmap* + NH2*", "abbreviations": {"Hdmap": "1-dimethylamino-2-propanol, C5H13NO", "dmap": "1-dimethylamino-2-propoxide, C5H12NO"}, "face": "Ni(111)", "about": "Part of a network of reactions for the thermal atomic layer deposition of Ni on itself. The slab was cut from the crystal at rev-vdW-DF2's lattice (a = 3.497 Å), and is 6.1 Å thick, with its lowest 50% of atoms held. It's a magnet in rev-vdW-DF2, with up to 0.7 μB on an atom, and the learned potentials that proposed its structures take no spin. In rev-vdW-DF2's tests of this slab with Cl, CO and an adatom, a finer k-mesh than the energies' moved an energy of adsorption by up to 0.01 eV (0.8%), a wider cell (where the site was the same) by 0.007 eV (0.4%), and more held layers by 0.01 eV (0.6%), where the percentages are of those energies' mean size. r²SCAN+rVV10 makes the clean slab a stronger magnet than rev-vdW-DF2 does (0.81 μB an atom against 0.65), and can stand apart on it: counted from CH₄ and H₂, it puts a C atom 0.48 eV higher, against at most 0.13 on the pure metals without spin.", "method": "Plane-wave PAW DFT in our DFT code. rev-vdW-DF2 made the structures and vibrations, from starts that learned potentials proposed, and r²SCAN+rVV10, optB88-vdW and RPBE are single points on those structures. optB88-vdW is close kin to rev-vdW-DF2, so their agreement shows little, and RPBE has no dispersion, so it binds large fragments too weakly. A star marks what is adsorbed. Each fragment is alone in its cell on a clean face, where a film that grows is crowded and rough. Energies are electronic, with no zero-point energy unless they say so. The slab is Ni64, with its lowest 32 atoms held, in a cell of 0.85 nm² by 25 Å, with a dipole correction. Its k-mesh is 2×2 shifted for structures and 3×3 shifted for energies, which are extrapolated from a Gaussian smearing of 0.2 eV. Each energy had a search for lower electronic states. rev-vdW-DF2's also tested for a magnet, and the other methods have spin only where it found one. Wavenumbers are with the slab held still, so by the reduced mass the stretch of a bond to one of its atoms is too low, by up to about half where that atom is much the lighter. Reactants and products are each at their lowest found, and apart, from runs that aren't among those timed here. Atoms count as bonded within 1.22 times the sum of their covalent radii plus 0.1 Å, and hollows of different stacking aren't told apart.", "search": "The learned potential PET-MAD began 18 scans and 40 guesses with the bonds half made, and refined the lowest, which it also tried at 24 other places. Another learned potential climbed from 32 copies of the lowest tops. DFT tried 4 of the lowest paths, and a lower one may exist. Moves between sites and conformers are taken to be faster than the step. One calculator jumped between all these structures, which is the likely cause of any warning on its trajectory's energy.", "known_errors": ["Against 15 barriers of small molecules on Ru, Rh, Ir and NiAl, derived from measurements (three are those of functionals that match molecular beams, one of them RPBE), the mean absolute error was 0.41 eV (46% of the mean size) in rev-vdW-DF2, 0.50 (55%) in r²SCAN+rVV10, 0.35 (39%) in optB88-vdW and 0.16 (18%) in RPBE. On average rev-vdW-DF2 put the 7 from the gas 0.56 eV (77%) too low, the 5 splittings on the surface 0.29 eV (31%) too low and the 3 recombinations 0.28 eV (22%) too high. In rev-vdW-DF2, 29 differences between them of over 0.2 eV (0.87 on average) were 58% off, and 86% had the right sign. So rev-vdW-DF2 missed our pass mark (0.2 eV and 25%, with differences under 50% off and 85% right in sign). RPBE met it. Trends between faces are barely tested. No measured case had a halogen, a precursor or a large ligand, or was on Mo or a silicide.", "A random 162 steps were searched again on PET-MAD alone, about three times as hard and from another seed. In rev-vdW-DF2 its top was over 0.1 eV lower (about 14% of a typical barrier) in 24, and that much higher in 11. Only 10 of the lower ones were converged saddles that lead to the products, and those were at most 0.5 eV lower.", "As a test of the program alone, VASP made r²SCAN+rVV10 single points on the same structures for 1099 steps of smaller fragments without spin. Its barriers differed from our DFT code's by a mean 0.004 eV (0.6% of their mean size), and by at most 0.03."], "outcome": "The top is a saddle that was converged on DFT's forces, with a negative curvature along its mode. DFT relaxations from its two sides gave the structures before and after it. Those could stop at 0.05 eV/Å, so either may be a shelf and no true minimum.", "top_above_the_reactants_eV": {"rev-vdW-DF2": 1.2, "r²SCAN+rVV10": 1.34, "optB88-vdW": 1.2, "RPBE": 1.18, "range": "0.16 eV, 13% of their mean size (0.14 eV without RPBE)"}, "reaction_energy_eV": {"rev-vdW-DF2": 0.86, "r²SCAN+rVV10": 1.18, "optB88-vdW": 0.88, "RPBE": 0.65, "range": "0.53 eV, 59% of their mean size (0.32 eV without RPBE)", "signs": "agree"}, "rates": {"about": "By transition-state theory, at kT/h over the highest in free energy of the top and the two sides, with no tunnelling, diffusion or count of equivalent paths. Where two fragments meet, a constant is per site, and is to be multiplied by both coverages. The adsorbate's atoms vibrate harmonically on a rigid slab, with imaginary modes and those under 50 cm⁻¹ raised to that, which understates the entropy of what is loosely bound.", "°C": [200, 300, 400], "forward": {"rev-vdW-DF2_zero_point_change_to_the_top_eV": -0.11, "rev-vdW-DF2_prefactor_over_the_top_at_300_°C_per_s": "8.4e+11", "log10_rate_constant_per_s": {"rev-vdW-DF2": [0.3, 2.3, 3.7], "r²SCAN+rVV10": [-1.1, 1.1, 2.7], "optB88-vdW": [0.3, 2.3, 3.7], "RPBE": [0.5, 2.5, 3.9], "range": [1.6, 1.4, 1.2], "range_without_RPBE": [1.4, 1.2, 1.0]}}, "backward": {"rev-vdW-DF2_zero_point_change_to_the_top_eV": -0.04, "rev-vdW-DF2_prefactor_over_the_top_at_300_°C_per_s": "9.1e+11", "log10_rate_constant_per_s": {"rev-vdW-DF2": [8.8, 9.4, 9.7], "r²SCAN+rVV10": [10.7, 10.9, 11.1], "optB88-vdW": [9.0, 9.5, 9.8], "RPBE": [6.8, 7.7, 8.3], "range": [3.9, 3.2, 2.8], "range_without_RPBE": [1.9, 1.5, 1.4]}}}, "in_rev-vdW-DF2": {"apart": {"dmap*": "O to 3 Ni; N to 1 Ni", "NH3*": "N to 1 Ni", "Hdmap*": "N to 1 Ni", "NH2*": "N to 2 Ni"}, "along_the_path": {"before": {"eV_against_the_top_on_the_structures_mesh": -0.49, "parting_N20–H22_Å": 1.06, "forming_O7–H22_Å": 1.64, "bonded": "O to 1 Ni; N to 1 Ni (×2)"}, "top": {"eV_against_the_top_on_the_structures_mesh": 0.0, "parting_N20–H22_Å": 1.57, "forming_O7–H22_Å": 1.06, "bonded": "O to 1 Ni; N to 1 Ni (×2)"}, "after": {"eV_against_the_top_on_the_structures_mesh": -0.12, "parting_N20–H22_Å": 2.0, "forming_O7–H22_Å": 0.99, "bonded": "O to 1 Ni; N to 1 Ni; N to 2 Ni"}}, "at_the_top": {"bonds_to_the_slab_Å": {"O7–Ni(s)": [2.0], "N11–Ni(s)": [2.21], "N20–Ni(s)": [1.96]}, "own_bonds_Å": {"C1–C5": 1.52, "C5–O7": 1.43, "C5–C8": 1.52, "C8–N11": 1.49, "N11–C12": 1.48, "N11–C16": 1.48}, "bader_charge_e": -0.41, "bader_charges_e": {"C1": 0.01, "C5": 0.51, "O7": -1.11, "C8": 0.28, "N11": -0.91, "C12": 0.29, "C16": 0.28, "N20": -1.11}, "work_function_eV": {"clean": 5.33, "with_it": 3.4}, "d_band_centre_of_the_bonded_atoms_when_clean_eV": -1.46, "moment_of_the_cell_μB": {"clean": 41.45, "with_it": 41.37}, "largest_move_of_a_slab_atom_Å": 0.25, "wavenumbers_cm-1": "163i 65 67 90 104 136 148 191 208 218 227 286 307 336 344 357 405 415 435 457 485 552 605 662 806 842 896 921 984 1000 1049 1065 1076 1078 1123 1147 1166 1213 1255 1296 1309 1349 1356 1372 1389 1398 1402 1413 1421 1430 1432 1436 1445 1466 2127 2846 2851 2868 2875 2897 2912 2938 2971 2977 2985 3009 3038 3278 3388", "structure_Å": "C1 0.00 0.00 3.53; H2 0.66 -0.26 2.68; H3 0.36 -0.52 4.43; H4 0.07 1.08 3.69; C5 -1.44 -0.39 3.21; H6 -2.10 -0.08 4.04; O7 -1.92 0.27 2.04; C8 -1.55 -1.90 3.03; H9 -0.74 -2.26 2.37; H10 -1.40 -2.35 4.03; N11 -2.83 -2.40 2.46; C12 -4.01 -1.73 3.06; H13 -4.03 -0.68 2.77; H14 -4.92 -2.21 2.67; H15 -3.99 -1.83 4.16; C16 -2.91 -3.84 2.82; H17 -2.03 -4.37 2.42; H18 -2.95 -3.96 3.92; H19 -3.81 -4.29 2.37; N20 -2.37 2.81 1.83; H21 -3.12 3.31 2.32; H22 -2.12 1.30 2.15; H23 -1.48 3.24 2.11; Ni(s) -1.59 -0.08 0.10; Ni(s) -2.86 -2.24 0.25; Ni(s) -2.85 2.13 0.06"}}, "run_times": ["a search for a fragment's poses with the learned potential PET-MAD (83 atoms): 732 s on 16 vCPUs (AMD EPYC).", "a search for a step's saddles with the learned potential PET-MAD (87 atoms): 2,753 s on 16 vCPUs (AMD EPYC).", "rev-vdW-DF2 search for a saddle and its ends in our DFT code, with the learned potential PET-MAD choosing the steps, 2 runs (87 atoms): 1,201 to 2,248 s each on 16 vCPUs (AMD EPYC, Intel Xeon).", "rev-vdW-DF2 relaxation of a slab in our DFT code (64 atoms): 78 s on 16 vCPUs (AMD EPYC).", "rev-vdW-DF2 single point on a slab in our DFT code, with a search for lower electronic states, 3 runs (64 to 87 atoms): 123 to 237 s each on 16 vCPUs (AMD EPYC, Intel Xeon).", "r²SCAN+rVV10 single point on a slab in our DFT code, with a search for lower electronic states, 2 runs (64 to 87 atoms): 859 to 1,687 s each on 16 vCPUs (AMD EPYC, Intel Xeon).", "optB88-vdW single point on a slab in our DFT code, with a search for lower electronic states, 2 runs (64 to 87 atoms): 463 to 488 s each on 16 vCPUs (Intel Xeon).", "RPBE single point on a slab in our DFT code, with a search for lower electronic states, 2 runs (64 to 87 atoms): 187 to 198 s each on 16 vCPUs (AMD EPYC, Intel Xeon).", "searches for saddles and their ends with a learned potential, and not DFT (87 atoms): 21 s on one shared H100.", "rev-vdW-DF2 force constants of an adsorbate by finite differences in our DFT code, 4 runs (87 atoms): 772 to 2,723 s each on 16 vCPUs (AMD EPYC, Intel Xeon)."]}